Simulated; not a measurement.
{"material": "amorphous SiO₂/largely crystalline HfO₂ with an oxide layer of 50% Ca and 50% Ga", "family": "dipole layers between amorphous silica and largely crystalline hafnia", "design": {"dopant": "Ca", "codopant": "Ga", "share": 50}, "added_cations_1e14_per_cm2": {"Ca": 3.63, "Ga": 3.63}, "method": "Learned potentials made this structure. NEP89 quenched the two films, and PET-MAD relaxed them, and then, with every mass set to 25 u, melted the middle of the stack at 5000 K, held it at 3200 K for 4.5 ps, cooled it to 1400 K in 9 ps and then to 100 K, and relaxed it. r²SCAN at 500 eV (PAW, Γ point, dipole correction) then relaxed it for up to 12 steps, towards 0.12 eV/Å. Atoms tagged 0 stayed where the potentials put them, and those tagged 2 moved as one body. The undoped stacks' and crystalline oxides' values were calculated beforehand in the DFT code, with the same PAW files. A threshold shift is the vacuum step of a blank, which is the same stack with a layer of HfO₂, less this stack's.", "check_against_measurements": "This method missed its check: for six elements, differences between mean shifts were 0.32 V off, where 0.25 was allowed and predicting no change gives 0.44. That supports a large change's direction, and not its size. The other quantities are unchecked. No measured shift was compared for Ca. No measured shift was compared for Ga.", "limits": "There is no silicon channel, gate metal or fixed charge, and the layer was put at the interface by hand. The potentials have no explicit long-range electrostatics. PET-MAD's energies favour large dipoles more than r²SCAN's do, so it probably exaggerates differences between layers. The slab's free faces can set its gap. The melt's height is fixed by an assumed volume for each oxide, which the added thickness mostly repeats.", "note": "This is one small glass. Its step scatters from glass to glass by 0.6 to 1.2 V, depending on the layer, so only the mean of many is a prediction. A state's shares are as the DFT code divides it among the atoms, and another division would give other shares.", "zero_of_the_shifts": "The blank only adds HfO₂ to HfO₂, which should shift nothing, yet its vacuum step lies 0.26 ± 0.05 V from that of the stack with no layer, for an unknown cause. So the zero of these shifts is unsure by about that much, and those from the blank were mostly more negative than the measured ones.", "threshold_shift_of_all_cells_V": {"mean": -0.454, "standard_error": 0.081, "cells": 127, "mean_from_the_stack_with_no_layer": -0.193}, "r2SCAN": {"vacuum_step_hafnia_less_silica_eV": -0.796, "slab_gap_eV": 3.778, "highest_filled_state_shares": {"O": 0.94, "Si": 0.04, "Hf": 0.0, "Ca": 0.02, "Ga": 0.0}, "lowest_empty_state_shares": {"O": 0.55, "Si": 0.05, "Hf": 0.06, "Ca": 0.03, "Ga": 0.32}, "threshold_shift_V": -0.494, "largest_force_left_eV_per_angstrom": 0.458, "dopants": {"Ca": {"effective_coordination_number": 4.45, "oxygen_bond_angstrom": 2.269, "share_of_its_oxygens_on_Si": 0.65, "share_of_its_oxygens_on_Hf": 0.41}, "Ga": {"effective_coordination_number": 4.11, "oxygen_bond_angstrom": 1.871, "share_of_its_oxygens_on_Si": 0.57, "share_of_its_oxygens_on_Hf": 0.5}}, "Si_O_Si_bridges": 40, "oxygens_on_one_Si": 16, "O_O_bonds": 0}, "structure_from_the_learned_potentials": {"cell_angstrom": [10.5, 10.5, 29.0], "elements": "O Si O Si O O O Si Si Si Si O O O O O O O Si O O O O O O O O Si Si O O O Si Si Si Si O O O O O Si O Si Si O O Si O O O Si Si Si O O Si O O O O O O O O O O Si Si O O Si O O O Hf Hf O O O O Hf Hf O O Hf O O O Hf Hf O Hf O O O O O O Hf Hf Hf O Hf Hf O O O O O O O O O Hf Hf Hf O O O O Hf Hf O O O Hf O O Hf O Hf Hf O Hf O O O O Hf O O O O Ca Ga Ca O Ga O O O Ga O O O O Ga O O Ca Ca", "tags": "000111001000100001110011001000101100001100001110000111111100111110111110122111221122221221111121112222111211111111122221222222111121212122122222111111111111111111", "positions_angstrom": [[5.39, 8.342, 5.984], [2.246, 3.444, 6.068], [2.34, 6.485, 8.052], [0.792, 4.93, 15.579], [9.036, 5.343, 10.742], [7.864, 8.432, 12.096], [1.194, 2.421, 5.351], [0.856, 8.887, 6.567], [9.005, 4.11, 9.611], [4.861, 2.137, 6.683], [2.404, 6.354, 6.423], [0.125, 1.775, 7.676], [9.741, 9.372, 10.466], [1.341, 10.381, 6.129], [5.27, 7.155, 8.3], [6.27, 3.005, 6.695], [5.158, 4.375, 8.543], [3.918, 3.504, 10.705], [2.23, 5.641, 12.941], [5.244, 3.045, 13.184], [3.773, 2.955, 5.776], [7.704, 4.504, 8.579], [4.859, 10.116, 15.041], [5.104, 5.176, 14.879], [3.962, 6.274, 6.055], [1.108, 8.76, 8.164], [2.537, 8.082, 10.199], [6.443, 4.4, 7.548], [5.823, 9.786, 6.598], [7.312, 9.922, 6.009], [8.521, 5.869, 18.016], [1.628, 7.661, 5.828], [6.144, 4.188, 14.028], [7.458, 1.775, 10.894], [0.986, 2.712, 8.656], [5.941, 8.342, 9.156], [6.418, 5.698, 6.556], [5.719, 9.681, 8.227], [3.268, 6.813, 12.379], [1.663, 3.52, 15.808], [4.353, 1.982, 8.234], [0.433, 1.247, 6.172], [5.031, 0.62, 6.125], [8.786, 10.09, 6.562], [9.378, 8.816, 12.02], [5.182, 8.026, 10.621], [3.014, 4.263, 13.044], [1.553, 7.498, 9.066], [9.752, 8.802, 6.299], [9.444, 0.815, 5.71], [1.853, 4.984, 5.733], [3.834, 3.098, 12.316], [10.414, 6.191, 11.139], [3.652, 8.088, 11.391], [9.948, 10.043, 12.942], [3.602, 9.483, 12.123], [6.4, 9.651, 15.446], [6.071, 2.357, 10.272], [0.121, 3.906, 9.303], [8.699, 10.322, 8.177], [7.534, 8.262, 9.402], [7.006, 3.417, 15.193], [6.945, 5.048, 12.987], [0.294, 6.754, 9.68], [1.557, 1.817, 9.834], [2.088, 3.343, 7.667], [1.086, 5.339, 11.814], [8.408, 9.673, 9.605], [4.813, 3.026, 9.446], [8.629, 2.696, 10.284], [7.466, 0.241, 10.357], [5.295, 6.881, 6.698], [8.742, 4.027, 19.827], [7.764, 0.56, 23.645], [7.436, 9.31, 21.832], [4.623, 5.846, 19.513], [7.198, 0.474, 18.308], [3.523, 5.591, 17.605], [10.204, 0.565, 23.594], [4.907, 9.316, 21.636], [3.486, 0.572, 19.85], [2.225, 4.008, 18.057], [1.073, 4.06, 22.121], [2.513, 4.059, 23.647], [4.954, 7.564, 23.594], [8.909, 5.81, 23.221], [6.193, 2.366, 18.195], [7.764, 4.06, 23.649], [2.186, 2.31, 21.833], [9.948, 2.382, 19.396], [7.37, 7.618, 18.412], [7.034, 0.298, 16.375], [7.329, 4.148, 18.382], [3.564, 7.545, 19.554], [2.514, 0.559, 23.647], [3.29, 2.287, 17.961], [8.816, 0.737, 19.513], [0.787, 0.687, 19.995], [7.436, 2.311, 21.834], [3.658, 5.809, 23.222], [3.659, 9.308, 23.221], [6.323, 4.061, 22.122], [0.714, 2.116, 17.769], [9.901, 5.873, 19.547], [9.954, 9.318, 19.482], [2.186, 9.31, 21.832], [3.509, 4.109, 19.696], [8.536, 9.23, 18.024], [6.003, 5.925, 17.862], [0.822, 4.148, 19.647], [6.088, 7.431, 20.013], [6.044, 4.184, 19.977], [8.751, 7.565, 19.893], [3.324, 7.797, 15.843], [4.661, 2.314, 19.534], [1.072, 0.56, 22.121], [8.91, 2.31, 23.222], [10.204, 4.065, 23.591], [10.158, 2.317, 21.637], [6.321, 8.061, 15.961], [7.764, 7.56, 23.646], [1.074, 7.56, 22.119], [8.909, 9.31, 23.221], [2.513, 7.558, 23.645], [10.158, 9.319, 21.635], [10.157, 5.819, 21.635], [4.563, 9.312, 19.572], [0.736, 7.407, 19.848], [8.691, 2.851, 17.536], [4.842, 6.55, 16.184], [2.186, 5.809, 21.832], [2.071, 0.547, 18.343], [6.323, 7.56, 22.121], [3.464, 9.627, 17.797], [6.323, 0.559, 22.12], [6.05, 9.257, 18.279], [7.436, 5.809, 21.835], [10.205, 7.565, 23.592], [5.998, 0.58, 20.018], [3.659, 2.309, 23.223], [4.908, 2.316, 21.638], [4.954, 4.064, 23.594], [4.954, 0.562, 23.593], [4.907, 5.819, 21.637], [5.194, 0.447, 12.956], [8.62, 0.585, 13.703], [1.783, 0.38, 11.378], [3.262, 1.626, 12.476], [3.365, 9.639, 15.929], [9.659, 1.662, 14.966], [7.611, 1.636, 12.496], [1.538, 5.849, 14.42], [8.72, 3.17, 15.663], [0.901, 5.535, 17.127], [0.806, 9.454, 18.073], [10.24, 7.427, 12.166], [9.793, 4.556, 15.175], [0.862, 1.817, 15.826], [2.019, 0.432, 16.034], [7.19, 9.981, 14.065], [7.031, 6.547, 11.543], [2.027, 7.548, 17.85]]}, "structure_after_r2SCAN": {"cell_angstrom": [10.5, 10.5, 29.0], "elements": "O Si O Si O O O Si Si Si Si O O O O O O O Si O O O O O O O O Si Si O O O Si Si Si Si O O O O O Si O Si Si O O Si O O O Si Si Si O O Si O O O O O O O O O O Si Si O O Si O O O Hf Hf O O O O Hf Hf O O Hf O O O Hf Hf O Hf O O O O O O Hf Hf Hf O Hf Hf O O O O O O O O O Hf Hf Hf O O O O Hf Hf O O O Hf O O Hf O Hf Hf O Hf O O O O Hf O O O O Ca Ga Ca O Ga O O O Ga O O O O Ga O O Ca Ca", "tags": "000111001000100001110011001000101100001100001110000111111100111110111110122111221122221221111121112222111211111111122221222222111121212122122222111111111111111111", "positions_angstrom": [[5.39, 8.342, 5.984], [2.246, 3.444, 6.068], [2.34, 6.485, 8.052], [0.573, 5.11, 15.192], [9.049, 5.348, 10.715], [7.999, 7.958, 12.044], [1.194, 2.421, 5.351], [0.856, 8.887, 6.567], [9.008, 4.106, 9.608], [4.861, 2.137, 6.683], [2.404, 6.354, 6.423], [0.125, 1.775, 7.676], [9.698, 9.385, 10.511], [1.341, 10.381, 6.129], [5.27, 7.155, 8.3], [6.27, 3.005, 6.695], [5.158, 4.375, 8.543], [3.834, 3.506, 10.659], [2.19, 5.701, 12.759], [5.053, 2.965, 13.113], [3.773, 2.955, 5.776], [7.704, 4.504, 8.579], [4.839, 10.363, 14.762], [5.045, 5.383, 14.212], [3.962, 6.274, 6.055], [1.108, 8.76, 8.164], [2.517, 8.103, 10.178], [6.443, 4.4, 7.548], [5.823, 9.786, 6.598], [7.312, 9.922, 6.009], [8.335, 6.002, 17.264], [1.628, 7.661, 5.828], [6.04, 4.171, 13.697], [7.42, 1.806, 10.892], [0.986, 2.712, 8.656], [5.941, 8.342, 9.156], [6.418, 5.698, 6.556], [5.719, 9.681, 8.227], [3.312, 6.798, 12.256], [1.492, 3.739, 15.346], [4.353, 1.982, 8.234], [0.433, 1.247, 6.172], [5.031, 0.62, 6.125], [8.786, 10.09, 6.562], [9.382, 8.683, 12.032], [5.159, 8.101, 10.605], [2.896, 4.298, 12.996], [1.553, 7.498, 9.066], [9.752, 8.802, 6.299], [9.444, 0.815, 5.71], [1.853, 4.984, 5.733], [3.634, 3.094, 12.256], [10.422, 6.214, 11.048], [3.632, 8.129, 11.354], [9.75, 9.917, 13.019], [3.476, 9.508, 12.099], [6.308, 9.653, 14.9], [6.004, 2.328, 10.274], [0.121, 3.906, 9.303], [8.699, 10.322, 8.177], [7.53, 8.273, 9.392], [6.867, 3.754, 15.081], [6.934, 4.646, 12.508], [0.229, 6.787, 9.575], [1.553, 1.802, 9.815], [2.088, 3.343, 7.667], [1.141, 5.32, 11.575], [8.394, 9.691, 9.613], [4.777, 3.03, 9.439], [8.601, 2.687, 10.246], [7.453, 0.246, 10.39], [5.295, 6.881, 6.698], [8.633, 4.199, 19.04], [7.649, 0.719, 22.933], [7.321, 9.469, 21.119], [4.501, 5.989, 18.836], [7.179, 0.707, 17.552], [3.325, 5.718, 16.922], [10.09, 0.724, 22.882], [4.792, 9.475, 20.923], [3.407, 0.701, 19.185], [2.091, 4.12, 17.52], [0.959, 4.219, 21.408], [2.398, 4.218, 22.934], [4.839, 7.724, 22.881], [8.795, 5.969, 22.508], [6.01, 2.471, 17.429], [7.649, 4.219, 22.937], [2.072, 2.469, 21.12], [9.804, 2.505, 18.771], [7.24, 7.774, 17.638], [7.324, 0.334, 15.498], [7.17, 4.261, 17.597], [3.486, 7.69, 18.843], [2.399, 0.718, 22.934], [3.15, 2.424, 17.33], [8.678, 0.84, 18.887], [0.669, 0.806, 19.321], [7.321, 2.47, 21.121], [3.544, 5.968, 22.509], [3.544, 9.467, 22.508], [6.209, 4.22, 21.409], [0.599, 2.267, 17.18], [9.784, 6.0, 18.773], [9.83, 9.426, 18.795], [2.071, 9.469, 21.12], [3.423, 4.252, 19.058], [8.413, 9.382, 17.342], [5.825, 6.048, 17.19], [0.719, 4.233, 19.1], [5.975, 7.686, 19.258], [5.961, 4.316, 19.233], [8.639, 7.665, 19.126], [3.251, 7.978, 15.158], [4.562, 2.427, 18.842], [0.958, 0.719, 21.409], [8.795, 2.47, 22.51], [10.09, 4.224, 22.878], [10.044, 2.476, 20.924], [6.258, 8.078, 15.432], [7.65, 7.719, 22.934], [0.959, 7.719, 21.406], [8.794, 9.469, 22.509], [2.399, 7.718, 22.932], [10.043, 9.478, 20.922], [10.042, 5.978, 20.923], [4.526, 9.47, 18.838], [0.616, 7.574, 19.161], [8.518, 2.756, 16.955], [4.666, 6.663, 15.565], [2.071, 5.968, 21.12], [1.956, 0.675, 17.721], [6.208, 7.719, 21.408], [3.281, 9.707, 17.18], [6.208, 0.718, 21.408], [5.932, 9.557, 17.416], [7.322, 5.968, 21.122], [10.09, 7.724, 22.879], [5.943, 0.734, 19.287], [3.544, 2.468, 22.51], [4.794, 2.475, 20.926], [4.839, 4.223, 22.881], [4.84, 0.721, 22.88], [4.792, 5.978, 20.924], [5.086, 0.562, 12.615], [8.361, 0.476, 13.649], [1.59, 0.331, 11.334], [3.006, 1.652, 12.401], [3.234, 9.803, 15.32], [9.612, 1.822, 14.446], [7.516, 1.721, 12.491], [1.404, 6.067, 14.149], [8.631, 3.254, 15.1], [0.599, 5.67, 16.766], [0.656, 9.611, 17.371], [10.495, 7.469, 12.085], [9.614, 4.727, 14.688], [0.782, 1.995, 15.262], [1.933, 0.614, 15.405], [6.86, 9.796, 13.388], [6.917, 6.344, 11.304], [1.902, 7.721, 17.217]]}, "run_times": ["melt and quench of 2 cells with the learned potential PET-MAD, 64 runs (162 atoms): 1,924 to 5,153 s each on 4 vCPUs (AMD EPYC, Intel Xeon).", "r²SCAN relaxation, 127 runs (162 atoms): 104 to 951 s each on 16 vCPUs (AMD EPYC, Intel Xeon).", "HSE06 single point, 4 runs (162 atoms): 453 to 1,264 s each on 16 vCPUs (AMD EPYC, Intel Xeon)."]}